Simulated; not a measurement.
{"formula": "Ag2CdGeTeSe3", "space_group": "Cm", "property": "point defect", "of": {"defect": "N on Se's site", "site": ["Se", "2a", 0.8499, 0, 0.7087]}, "method": {"name": "r²SCAN+rVV10 supercell at one k-point, searched from several starting structures in PBEsol, corrected for its size, and set against HSE06's band edges", "program": "VASP 6.6.1, with our DFT code for the band edges and the permittivity, and pydefect 0.10.1 for the correction", "known_error": "Twenty-four acceptors' levels were 0.26 eV from measured ones on average, and mostly too deep; formation energies were 0.5 eV off for Schottky and Frenkel pairs, nearly all in halides, and a like calculation of neutral oxygen vacancies was 0.8 eV off."}, "notes": ["Charges from +1 to −1 were calculated, in a supercell of 48 atoms whose images lie 11.2 Å apart. There, at one mean-value k-point, away from Γ, VASP relaxed eleven defect structures with PBEsol, and then, with r²SCAN+rVV10, the best at each charge that the defect held. A relaxation stops, often at its first step in the second functional, once it is predicted to gain under 4 meV more in the first or 8 meV in the second, and that gain is counted. One that runs out of steps may have up to 50 meV left. The size correction (after Kumagai and Oba) uses a static permittivity of 10.6 to 11.8 by axis, from our DFT code's perturbation theory with r²SCAN. That functional gives this crystal a direct gap of only 0.20 eV, so the permittivity is a rough one, from a coarse k-mesh that avoids the points of high symmetry. Of two sites it is on the one that is lowest at a charge of −1, by 0.10 eV in PBEsol. Its other charges were started only there, and on another site its levels may differ.", "N₂ is taken as no richer than at 1000 K and 1 bar, and all else is at 0 K.", "Only the nearest neighbours are listed, so longer bonds may be left out.", "The remaining notes are on the crystal's structure and ground state.", "r²SCAN+rVV10 puts Cu's and Ag's filled d levels too high, so such a compound's gap is typically 0.6 to 1.1 eV too narrow, and can close."], "caution": "Some of these results are doubtful; see the notes after them.", "structure": {"cell": {"a": 8.529, "b": 8.358, "c": 7.38, "beta": 124.12}, "sites": [["Ag", "4b", 0, 0.2287, 0], ["Cd", "2a", 0.4705, 0, 0.4801], ["Ge", "2a", 0.9653, 0, 0.4816], ["Te", "2a", 0.3313, 0, 0.7476], ["Se", "2a", 0.8499, 0, 0.7087], ["Se", "4b", 0.3644, 0.2721, 0.2451]], "relaxed_in": "r²SCAN+rVV10", "starting_structure": "a calculated one from the Open Quantum Materials Database"}, "values": {"host_band_gap_eV": 0.7, "stable_charges": [0, -1], "transition_levels": [{"charges": "0/-1", "above_valence_band_eV": 0.03, "below_conduction_band_eV": 0.66, "kind": "shallow acceptor"}], "formation_energy_with_fermi_level_at_valence_band_top_eV": {"0": 3.17, "-1": 3.21}, "formation_energy_with_fermi_level_in_mid_gap_eV": 2.86, "growth_for_these_energies": {"favours_the_defect": "most", "chemical_potentials_from_elements_at_0_K_eV": {"N": -1.03, "Se": -0.42}, "in_equilibrium_with": ["the phases into which the crystal would decompose, in its place", "N₂ gas at 1000 K and 1 bar", "solid GeSe₂ from the Materials Project", "solid GeSe from Alexandria"]}}, "ground_state": {"method": "r²SCAN+rVV10", "program": "our DFT code", "energy_above_hull_meV_per_atom": 40, "magnetic_order": "none"}, "notes_on_the_results": {"notes": ["Aligned by the mean electrostatic potential, HSE06's valence-band top lies 0.31 eV below r²SCAN+rVV10's, and its conduction-band bottom 0.22 eV above r²SCAN+rVV10's, whose gap is 0.16 eV with the supercell's settings. These values leave out spin–orbit coupling, which narrows the ground state's gap by 0.05 eV. Unless it is said below, a deep level stays put while those edges move, so its depth changes by that edge's shift.", "The level (0/−1) is shallow: no deeper state of its hole was found by a search that began in PBEsol, and a hydrogen-like model with a calculated band mass of 0.31 free-electron masses binds it by roughly 0.034 eV.", "At a charge of −1, it has 1 Ge at 1.80 Å, 1 Cd at 2.20 Å and 2 Ag at 2.22 Å, where Se had 1 Ge at 2.37 Å, 2 Ag at 2.61 Å and 1 Cd at 2.68 Å, and lies 0.3 Å off the site.", "These energies put the crystal 40 meV per atom above its competing phases of other formulas, so it is taken as level with them, which narrows the chemical potentials' range or fixes them.", "With the Fermi level at the valence-band top, the formation energy is 4.18 eV at a charge of +1. By these runs that charge is never stable, and in a larger cell the defect may not keep it."]}, "run_times": {"this_property": ["Our DFT code, r²SCAN single point, 2 runs (8 atoms): 15 s (45 k-points) and 33 s (180 k-points) on 4 vCPUs (Intel Xeon).", "Our DFT code, r²SCAN single point with band energies (8 atoms, 96 k-points, bands at 194 k-points): 19 s on 16 vCPUs (AMD EPYC).", "Our DFT code, r²SCAN single point with band energies, 3 runs (8 atoms): from 17 s (96 k-points, bands at 5 k-points) to 20 s (100 k-points, bands at 4 k-points) on 4 vCPUs, summing to 56 s.", "Our DFT code, HSE06 single point with band energies, 2 runs (8 atoms, 75 k-points): 2.3 min (bands at 1 k-point) and 3.0 min (bands at 5 k-points) on 16 vCPUs (AMD EPYC).", "Our DFT code, HSE06 single point (8 atoms, 75 k-points): 2.0 min on 16 vCPUs (AMD EPYC).", "Our DFT code, r²SCAN DFPT permittivity and Born charges with their ground state (8 atoms, 36 k-points): 2.0 min on 16 vCPUs (AMD EPYC).", "Our DFT code, r²SCAN DFPT Γ-point phonons with their ground state (8 atoms, 36 k-points): 11 min on 16 vCPUs (AMD EPYC).", "pydefect, finite-size charge corrections, 11 runs: 2 to 3 s each on 4 vCPUs (AMD EPYC), summing to 25 s.", "Its runs, timed or not, include those on the perfect crystal, and any on an element, but not those behind its hull of competing phases."]}}